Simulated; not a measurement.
{"material": "amorphous SiO₂/largely crystalline HfO₂ with an oxide layer of 75% B and 25% Ti", "family": "dipole layers between amorphous silica and largely crystalline hafnia", "design": {"dopant": "B", "codopant": "Ti", "share": 25}, "added_cations_1e14_per_cm2": {"B": 5.44, "Ti": 1.81}, "method": "Learned potentials made this structure. NEP89 quenched the two films, and PET-MAD relaxed them, and then, with every mass set to 25 u, melted the middle of the stack at 5000 K, held it at 3200 K for 4.5 ps, cooled it to 1400 K in 9 ps and then to 100 K, and relaxed it. r²SCAN at 500 eV (PAW, Γ point, dipole correction) then relaxed it for up to 12 steps, towards 0.12 eV/Å. Atoms tagged 0 stayed where the potentials put them, and those tagged 2 moved as one body. The undoped stacks' and crystalline oxides' values were calculated beforehand in the DFT code, with the same PAW files. A threshold shift is the vacuum step of a blank, which is the same stack with a layer of HfO₂, less this stack's.", "check_against_measurements": "This method missed its check: for six elements, differences between mean shifts were 0.32 V off, where 0.25 was allowed and predicting no change gives 0.44. That supports a large change's direction, and not its size. The other quantities are unchecked. No measured shift was compared for B. Measured with Ti alone, in other stacks: about +0.25 V for 1 nm of its oxide (Maeng et al., Applied Physics Letters 96, 082905, 2010).", "limits": "There is no silicon channel, gate metal or fixed charge, and the layer was put at the interface by hand. The potentials have no explicit long-range electrostatics. PET-MAD's energies favour large dipoles more than r²SCAN's do, so it probably exaggerates differences between layers. The slab's free faces can set its gap. The melt's height is fixed by an assumed volume for each oxide, which the added thickness mostly repeats.", "note": "This is one small glass. Its step scatters from glass to glass by 0.6 to 1.2 V, depending on the layer, so only the mean of many is a prediction. A state's shares are as the DFT code divides it among the atoms, and another division would give other shares.", "zero_of_the_shifts": "The blank only adds HfO₂ to HfO₂, which should shift nothing, yet its vacuum step lies 0.26 ± 0.05 V from that of the stack with no layer, for an unknown cause. So the zero of these shifts is unsure by about that much, and those from the blank were mostly more negative than the measured ones. This layer's mean shift is negative from the blank and positive from the stack with no layer, so the calculation doesn't show which way it moves a threshold.", "threshold_shift_of_all_cells_V": {"mean": -0.088, "standard_error": 0.072, "cells": 128, "mean_from_the_stack_with_no_layer": 0.177}, "r2SCAN": {"vacuum_step_hafnia_less_silica_eV": -1.828, "slab_gap_eV": 3.234, "highest_filled_state_shares": {"Si": 0.0, "O": 0.93, "Hf": 0.03, "Ti": 0.0, "B": 0.03}, "lowest_empty_state_shares": {"Si": 0.0, "O": 0.2, "Hf": 0.01, "Ti": 0.77, "B": 0.02}, "threshold_shift_V": 0.033, "largest_force_left_eV_per_angstrom": 0.029, "dopants": {"B": {"effective_coordination_number": 2.93, "oxygen_bond_angstrom": 1.372, "share_of_its_oxygens_on_Si": 0.06, "share_of_its_oxygens_on_Hf": 0.62}, "Ti": {"effective_coordination_number": 4.09, "oxygen_bond_angstrom": 1.861, "share_of_its_oxygens_on_Si": 0.2, "share_of_its_oxygens_on_Hf": 0.4}}, "Si_O_Si_bridges": 47, "oxygens_on_one_Si": 2, "O_O_bonds": 0}, "structure_from_the_learned_potentials": {"cell_angstrom": [10.5, 10.5, 29.0], "elements": "Si O O Si O O Si O O O O O O O O O O O Si Si O Si O O O O Si Si O O Si O O Si Si O Si O Si Si O O O O Si Si O O O O O O O Si Si O O O Si Si Si O O Si O O O Si O O O Si O O O O Hf O O O O Hf O O O O Hf O O O O O O Hf O Hf O O Hf O O O O Hf Hf Hf Hf Hf O Hf Hf Hf Hf O Hf Hf Hf O Hf O O O O Hf O Hf O O O O O O O O O O Hf O O Hf O Hf O O O Ti O O B O B O O O O B O B Ti B O O O O B", "tags": "001001101000110110010000100110111011001001111000011011011100100101110101111211211112112222121222212212221121211121221122111221112212122211222112111111111111111111111", "positions_angstrom": [[9.808, 4.388, 6.188], [6.827, 3.411, 7.982], [9.846, 6.918, 12.148], [0.954, 9.727, 6.635], [6.502, 7.398, 5.639], [5.113, 6.77, 9.92], [2.901, 4.453, 9.336], [2.878, 5.903, 8.544], [8.678, 7.868, 9.901], [0.759, 0.532, 5.65], [5.803, 4.938, 6.191], [9.678, 7.114, 7.643], [5.048, 5.884, 12.265], [2.276, 1.83, 12.149], [9.866, 4.404, 7.803], [3.173, 8.443, 9.294], [9.344, 1.468, 12.136], [4.779, 7.23, 7.476], [6.358, 0.833, 6.623], [8.747, 0.191, 11.316], [8.28, 4.0, 5.794], [10.03, 7.358, 6.08], [0.396, 3.266, 5.695], [7.738, 0.859, 7.522], [6.174, 4.399, 10.295], [0.888, 8.255, 5.954], [6.811, 3.658, 6.385], [9.834, 8.113, 11.04], [2.66, 9.877, 11.417], [4.859, 0.7, 7.339], [10.267, 4.106, 9.318], [2.758, 7.198, 11.51], [4.677, 1.094, 11.756], [3.263, 0.778, 7.774], [5.793, 3.323, 9.188], [3.141, 4.68, 10.931], [3.914, 7.117, 8.819], [10.159, 9.804, 7.657], [6.181, 1.385, 11.258], [6.037, 6.415, 6.834], [4.265, 3.652, 8.801], [9.073, 4.25, 12.392], [5.986, 1.817, 9.715], [1.396, 3.814, 9.273], [3.452, 5.847, 11.998], [0.844, 1.93, 6.5], [7.196, 6.24, 7.993], [6.655, 10.052, 5.642], [10.175, 5.834, 5.513], [9.301, 3.026, 10.098], [9.85, 5.433, 10.166], [2.39, 1.992, 7.063], [0.757, 8.37, 10.341], [3.157, 0.902, 11.121], [7.415, 8.677, 6.036], [9.432, 9.393, 11.923], [7.097, 2.596, 11.884], [3.151, 1.013, 9.447], [9.21, 0.554, 8.169], [8.287, 7.394, 8.411], [8.697, 2.87, 11.634], [6.299, 2.237, 5.778], [8.869, 8.301, 5.392], [2.324, 8.501, 10.68], [10.222, 1.77, 7.7], [7.492, 6.176, 11.416], [7.124, 0.08, 11.439], [5.99, 5.847, 10.948], [7.6, 8.695, 7.679], [9.089, 0.346, 9.748], [2.43, 9.941, 7.303], [9.026, 5.654, 11.577], [8.342, 8.473, 18.975], [4.47, 5.116, 17.919], [6.351, 5.221, 19.765], [6.299, 8.926, 23.597], [6.155, 3.919, 17.993], [2.844, 5.255, 20.008], [2.801, 8.929, 23.599], [2.804, 0.097, 19.924], [0.213, 7.593, 18.251], [9.718, 9.382, 17.882], [8.368, 6.036, 17.689], [4.546, 6.524, 21.594], [2.762, 7.716, 19.445], [0.826, 9.459, 14.634], [4.544, 2.526, 23.17], [9.797, 6.488, 23.555], [1.048, 9.248, 21.785], [2.798, 3.674, 23.608], [9.495, 3.885, 16.631], [6.295, 1.233, 23.541], [6.548, 8.469, 16.48], [2.798, 10.363, 22.065], [1.04, 1.278, 21.586], [6.3, 10.364, 22.068], [4.544, 1.273, 21.585], [1.099, 10.278, 17.993], [9.799, 10.368, 22.071], [9.799, 8.931, 23.603], [9.802, 5.543, 19.998], [4.549, 9.246, 21.779], [8.048, 1.277, 21.589], [4.549, 7.78, 23.175], [1.086, 1.244, 19.431], [7.906, 1.346, 19.478], [1.045, 2.526, 23.175], [2.831, 3.769, 17.264], [6.292, 3.675, 23.598], [1.15, 6.262, 19.449], [7.982, 6.559, 19.503], [10.07, 6.135, 16.612], [8.05, 7.78, 23.176], [6.161, 7.708, 19.71], [6.296, 5.114, 22.074], [2.796, 5.115, 22.081], [4.502, 6.486, 19.405], [1.237, 5.182, 17.668], [1.048, 7.782, 23.18], [9.796, 1.235, 23.546], [2.086, 2.626, 15.717], [2.83, 0.238, 14.394], [2.625, 2.518, 18.994], [9.798, 5.118, 22.082], [8.051, 6.526, 21.593], [2.924, 9.202, 18.158], [9.752, 0.269, 19.882], [8.006, 0.172, 17.839], [8.049, 4.0, 21.788], [8.052, 9.249, 21.783], [6.337, 0.08, 19.953], [2.798, 6.487, 23.551], [6.147, 2.513, 19.517], [2.794, 1.233, 23.536], [1.047, 4.001, 21.793], [6.301, 6.484, 23.546], [6.418, 9.196, 18.365], [10.476, 2.515, 18.34], [4.543, 3.997, 21.783], [8.046, 2.528, 23.175], [9.795, 3.677, 23.607], [4.432, 1.467, 19.284], [4.593, 10.387, 18.041], [1.044, 6.529, 21.597], [7.075, 4.029, 16.214], [2.934, 7.142, 15.17], [2.836, 8.422, 13.884], [9.687, 8.455, 16.061], [2.171, 9.54, 14.28], [0.78, 7.046, 15.132], [8.315, 4.466, 15.926], [4.755, 7.203, 15.44], [3.142, 5.062, 15.633], [2.514, 8.266, 16.492], [4.705, 7.873, 17.744], [5.378, 7.812, 16.455], [8.799, 5.468, 15.172], [3.321, 4.604, 14.368], [2.62, 2.0, 14.06], [0.276, 8.338, 15.207], [8.23, 3.13, 18.481], [2.84, 5.578, 13.481], [3.814, 3.416, 13.949], [4.626, 2.652, 17.506], [9.43, 3.186, 17.816]]}, "structure_after_r2SCAN": {"cell_angstrom": [10.5, 10.5, 29.0], "elements": "Si O O Si O O Si O O O O O O O O O O O Si Si O Si O O O O Si Si O O Si O O Si Si O Si O Si Si O O O O Si Si O O O O O O O Si Si O O O Si Si Si O O Si O O O Si O O O Si O O O O Hf O O O O Hf O O O O Hf O O O O O O Hf O Hf O O Hf O O O O Hf Hf Hf Hf Hf O Hf Hf Hf Hf O Hf Hf Hf O Hf O O O O Hf O Hf O O O O O O O O O O Hf O O Hf O Hf O O O Ti O O B O B O O O O B O B Ti B O O O O B", "tags": "001001101000110110010000100110111011001001111000011011011100100101110101111211211112112222121222212212221121211121221122111221112212122211222112111111111111111111111", "positions_angstrom": [[9.808, 4.388, 6.188], [6.827, 3.411, 7.982], [9.82, 6.893, 12.158], [0.954, 9.727, 6.635], [6.502, 7.398, 5.639], [5.105, 6.761, 9.925], [2.896, 4.445, 9.322], [2.878, 5.903, 8.544], [8.664, 7.85, 9.908], [0.759, 0.532, 5.65], [5.803, 4.938, 6.191], [9.678, 7.114, 7.643], [5.028, 5.852, 12.265], [2.216, 1.72, 12.127], [9.866, 4.404, 7.803], [3.149, 8.421, 9.302], [9.323, 1.456, 12.124], [4.779, 7.23, 7.476], [6.358, 0.833, 6.623], [8.732, 0.173, 11.309], [8.28, 4.0, 5.794], [10.03, 7.358, 6.08], [0.396, 3.266, 5.695], [7.738, 0.859, 7.522], [6.176, 4.392, 10.297], [0.888, 8.255, 5.954], [6.811, 3.658, 6.385], [9.811, 8.092, 11.054], [2.679, 9.798, 11.427], [4.859, 0.7, 7.339], [10.261, 4.094, 9.313], [2.714, 7.115, 11.508], [4.654, 1.054, 11.74], [3.263, 0.778, 7.774], [5.791, 3.32, 9.187], [3.14, 4.623, 10.92], [3.914, 7.117, 8.819], [10.159, 9.804, 7.657], [6.16, 1.359, 11.244], [6.037, 6.415, 6.834], [4.265, 3.652, 8.801], [9.059, 4.224, 12.375], [5.964, 1.81, 9.708], [1.39, 3.806, 9.262], [3.436, 5.778, 11.998], [0.844, 1.93, 6.5], [7.196, 6.24, 7.993], [6.655, 10.052, 5.642], [10.175, 5.834, 5.513], [9.282, 3.013, 10.08], [9.848, 5.418, 10.169], [2.39, 1.992, 7.063], [0.737, 8.33, 10.356], [3.14, 0.827, 11.107], [7.415, 8.677, 6.036], [9.416, 9.378, 11.925], [7.076, 2.57, 11.87], [3.137, 0.979, 9.446], [9.21, 0.554, 8.169], [8.287, 7.394, 8.411], [8.674, 2.851, 11.613], [6.299, 2.237, 5.778], [8.869, 8.301, 5.392], [2.305, 8.434, 10.687], [10.222, 1.77, 7.7], [7.477, 6.162, 11.424], [7.108, 0.057, 11.415], [5.976, 5.836, 10.954], [7.6, 8.695, 7.679], [9.089, 0.328, 9.744], [2.43, 9.941, 7.303], [9.009, 5.63, 11.57], [8.332, 8.045, 18.98], [4.473, 4.728, 17.878], [6.35, 4.798, 19.725], [6.3, 8.495, 23.586], [6.151, 3.501, 17.958], [2.842, 4.827, 19.982], [2.802, 8.498, 23.588], [2.806, -0.302, 19.924], [0.226, 7.204, 18.267], [9.718, 8.99, 17.918], [8.411, 5.652, 17.669], [4.547, 6.092, 21.583], [2.765, 7.299, 19.463], [0.809, 9.17, 14.637], [4.545, 2.094, 23.16], [9.798, 6.056, 23.544], [1.048, 8.817, 21.774], [2.798, 3.243, 23.597], [9.5, 3.457, 16.626], [6.296, 0.801, 23.53], [6.553, 8.053, 16.491], [2.799, 9.932, 22.054], [1.041, 0.846, 21.575], [6.3, 9.932, 22.058], [4.544, 0.842, 21.574], [1.102, 9.888, 18.009], [9.8, 9.936, 22.06], [9.8, 8.5, 23.592], [9.803, 5.112, 19.991], [4.55, 8.815, 21.768], [8.049, 0.845, 21.578], [4.55, 7.348, 23.164], [1.077, 0.844, 19.428], [7.904, 0.94, 19.473], [1.046, 2.094, 23.164], [2.838, 3.427, 17.242], [6.293, 3.243, 23.587], [1.144, 5.853, 19.445], [7.989, 6.13, 19.489], [10.093, 5.742, 16.581], [8.051, 7.348, 23.165], [6.156, 7.284, 19.717], [6.297, 4.683, 22.063], [2.797, 4.684, 22.07], [4.5, 6.07, 19.393], [1.215, 4.786, 17.664], [1.049, 7.35, 23.169], [9.797, 0.804, 23.535], [2.047, 2.36, 15.681], [2.766, 0.014, 14.319], [2.602, 2.108, 18.938], [9.799, 4.686, 22.071], [8.052, 6.094, 21.582], [2.92, 8.804, 18.198], [9.75, -0.173, 19.876], [7.995, -0.238, 17.852], [8.049, 3.568, 21.777], [8.053, 8.817, 21.772], [6.35, -0.331, 19.952], [2.799, 6.055, 23.541], [6.128, 2.093, 19.49], [2.794, 0.801, 23.525], [1.048, 3.57, 21.782], [6.302, 6.053, 23.535], [6.419, 8.778, 18.38], [10.411, 2.099, 18.393], [4.544, 3.566, 21.772], [8.047, 2.097, 23.164], [9.796, 3.245, 23.597], [4.414, 1.071, 19.257], [4.592, 9.984, 18.045], [1.045, 6.097, 21.587], [7.088, 3.637, 16.191], [2.91, 6.868, 15.157], [2.849, 8.187, 13.903], [9.69, 8.156, 16.072], [2.145, 9.291, 14.264], [0.759, 6.747, 15.113], [8.338, 4.049, 15.914], [4.732, 6.855, 15.425], [3.046, 4.792, 15.617], [2.488, 7.95, 16.503], [4.688, 7.474, 17.749], [5.368, 7.424, 16.454], [8.838, 5.048, 15.157], [3.281, 4.387, 14.343], [2.581, 1.781, 14.019], [0.263, 8.043, 15.206], [8.189, 2.74, 18.468], [2.844, 5.402, 13.469], [3.779, 3.21, 13.916], [4.613, 2.259, 17.468], [9.397, 2.781, 17.818]]}, "run_times": ["melt and quench of 2 cells with the learned potential PET-MAD, 64 runs (165 atoms): 2,406 to 5,073 s each on 4 vCPUs (AMD EPYC, Intel Xeon).", "r²SCAN relaxation, 128 runs (165 atoms): 118 to 1,093 s each on 16 vCPUs (AMD EPYC, Intel Xeon).", "HSE06 single point, 4 runs (165 atoms): 463 to 652 s each on 16 vCPUs (AMD EPYC, Intel Xeon)."]}